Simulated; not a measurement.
{"formula": "HAsTeO5", "space_group": "P2_1/c", "property": "Bader charges", "method": {"name": "r²SCAN+rVV10, with Bader's analysis of the density", "program": "our DFT code", "known_error": "In our tests on over 100 crystals, our DFT code's and VASP's mean charges of an element differed by 0.01 e in the median, and by about 0.3 e at most, in perchlorates, where our DFT code's match a calculation with all the electrons."}, "notes": ["A Bader charge is not an oxidation state: in a salt it's usually smaller, and in an alloy it also counts how the atoms share the space.", "Our own script averages the atoms' charges, and gives any maximum of the density on a bond between two like atoms of a non-metal or metalloid to those atoms.", "The values leave out spin–orbit coupling.", "The remaining notes are on the crystal's structure and ground state.", "The gap in r²SCAN+rVV10 is typically 20 to 30% too narrow, by our tests."], "structure": {"cell": {"a": 7.259, "b": 5.995, "c": 9.368, "beta": 102.77}, "sites": [["H", "4e", 0.0668, 0.1684, 0.1715], ["As", "4e", 0.1988, 0.132, 0.4137], ["Te", "4e", 0.3776, 0.6246, 0.5895], ["O", "4e", 0.0205, 0.1292, 0.26], ["O", "4e", 0.1747, 0.148, 0.0203], ["O", "4e", 0.1865, 0.6052, 0.0055], ["O", "4e", 0.4058, 0.1451, 0.3553], ["O", "4e", 0.4188, 0.616, 0.3942]], "relaxed_in": "r²SCAN+rVV10", "starting_structure": "a calculated one from the Materials Project"}, "values": {"mean_charges_e": {"H": 0.65, "As": 2.85, "Te": 2.53, "O": -1.21}, "mean_basin_volumes_Å3": {"H": 1.6, "As": 7.7, "Te": 15.6, "O": 14.9}}, "ground_state": {"method": "r²SCAN+rVV10", "program": "our DFT code", "energy_above_hull_meV_per_atom": 6, "magnetic_order": "none"}, "notes_on_the_results": {"notes": ["The remaining notes are on the crystal's structure and ground state.", "The crystal lies 6 meV per atom above another structure of this formula, one from the Materials Project in space group P2_1/c too, whose strongest bonds, judged by their lengths, form layers."]}, "run_times": {"this_property": ["Our DFT code, r²SCAN+rVV10 single point with Bader charges (32 atoms, 96 k-points): 22 s on 16 vCPUs (AMD EPYC)."]}}